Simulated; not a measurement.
{"title": "HCl splitting its H–Cl bond, from starts over HfCl and O, on bare amorphous HfO₂ (after 1 HCl)", "sort": "a cation's further halogenation", "process": "chemical etching, by neutral molecules or atoms in a vacuum, with no ions, light or solvent", "equation": "*HfCl + *O + HCl(g) → *HfCl–Cl + *O–H", "notation": "A star marks an atom that is bound to the rest of the solid, a dot a dangling bond, and (g) one molecule or atom in the gas. A cation is written with every halogen that touches it, shared ones included, and without its other anions, so that isn't its valence.", "surface": "bare amorphous HfO₂. The surface had already been through *Hf + *O + HCl(g) → *Hf–Cl + *O–H. Each earlier step gave the lowest such product that a search found, whatever its barrier.", "molecules": ["HCl, hydrogen chloride"], "series": [{"series": "A molecule parts over two of the surface's atoms (the etchant: HCl; the proton's relay: none; the earlier steps: 1 × HCl on one cation; the atoms to which its halves are drawn: a cation and O)", "what_changes": "the surface and its site", "here": "bare amorphous HfO₂; Hf and O"}, {"series": "A molecule parts over two of the surface's atoms (the etchant: HCl; the proton's relay: none; the surface: bare amorphous HfO₂; the atoms to which its halves are drawn: Hf and O; the earlier steps' gas: HCl)", "what_changes": "the number of earlier steps on that atom", "here": "1"}, {"series": "A molecule parts over two of the surface's atoms (the etchant: HX; the proton's relay: none; the surface: bare amorphous HfO₂; the earlier steps: 1 × HX on one Hf; the atoms to which its halves are drawn: Hf and O)", "what_changes": "the halogen X", "here": "Cl"}], "method": {"slab": "The slab was cut from a glass that the learned potential PET-MAD-S 1.6 quenched from the melt, and that r²SCAN+rVV10 relaxed to zero stress. Its lower part is held, and carries three split water molecules. That potential placed the water, and annealed the slab, and r²SCAN+rVV10 then chose among several forms. For this record DFT relaxed all but the 49 held atoms of the slab's 95 (Hf₂₈H₇O₅₉Cl), in a periodic cell of 11.05 by 10.82 Å at 92° (1.19 nm²) that is 27.5 Å high.", "dft": "Plane-wave PAW DFT, with a cutoff of 540 eV (around which the plane waves fade out), the Γ point alone, Gaussian smearing of 0.01 eV and a dipole correction. Each gas is one molecule in a box, at the same cutoff. Structures were converged on r²SCAN+rVV10's own forces, to 0.03 eV/Å unless a doubt says otherwise, by our optimiser, in which a learned potential only chooses the next point. Each energy is then a single point with a search for lower electronic states, magnetic ones included. The values in HSE06-D3(BJ), rev-vdW-DF2, RPBE and ωB97M-V are such single points on r²SCAN+rVV10's structures, and not those methods' own minima or saddles. RPBE has no dispersion term, so can put a state that dispersion binds, as it does a large adsorbed molecule, far too high.", "search": "Paths were searched with the potential PET-MAD (PET-MAD-S 1.6, learned from r²SCAN without spin), with D3(BJ) added. From 7 choices of reacting atoms it relaxed 146 poses with the bonds half made, tried to climb from 27 of them to saddles, and drove the bonds from 26 other starts, and found 6 paths, repeats included. The choices were of these sorts: over two bonded atoms; over two atoms that aren't bonded. One of the lowest paths was then tried in DFT. Each saddle has a negative curvature in DFT, and was followed down on both sides. A lower path, or another reaction altogether, may exist. Any barrier between the gas and the path's start wasn't searched for in DFT. Beside those counts, a second search from 38 new starts, with another learned potential, offered DFT no further path.", "zero_point_terms": "They are harmonic, from the vibrations of 11 atoms at and around the reacting bonds, with all the others held.", "warnings": "The optimiser's points go through the program's interface for dynamics, which can warn of a trajectory's energy whenever the search jumps to an unrelated structure. A real change of electronic state at a given structure shows against its single point, and is then listed as a doubt."}, "known_errors": ["This sort of step hasn't been checked against measurements. Where 17 saddles from the same search were set against experiments, mostly for small molecules on silicon and metals, r²SCAN+rVV10's energy from the gas was off by 0.38 eV on average (70% of their mean size), and too low in 16.", "In a random 44 steps with a whole barrier, a harder search from another seed moved that by a mean 0.04 eV (3%), and lowered no highest saddle by over 0.05 eV, but in two it found only a barrier 0.3 or 0.5 eV (5 or 48%) higher. Of eight with a partial or stray path, it lowered one by 1.05 eV (75% of those barriers' mean). Of 11 with no barrier, it gave a saddle in one. ", "Energies are electronic ones, extrapolated to no smearing, with no zero-point, thermal or entropy terms and no spin–orbit coupling. They hold for this slab and coverage, and the slab's size wasn't varied for this case.", "A surface that earlier steps prepared may not be in its lowest form. "], "doubts": ["This is one patch of 1.2 nm² of one glass, whose sites differ from each other and from other patches'."], "reacting_bonds": {"mechanism_searched": "The molecule's Cl goes to Hf. Its H is drawn towards O, but may end elsewhere.", "site_and_mechanism": "over two bonded atoms", "bonds_to_form": ["Hf79–Cl96"], "bonds_to_break": ["Cl96–H97"], "pairs_that_the_search_drew_together": ["O78–H97"], "bonds_free_to_break_or_stay": ["Hf79–O78"]}, "outcome": "No stable product was found. The atoms had to be dragged into the product's bonding, and fell out of it when they were let go. Any saddle among the states only leads to an intermediate on the way.", "values": [{"quantity": "barrier", "definition": "The step has no stable product, and so no barrier.", "eV": null}, {"quantity": "adsorption energy", "definition": "The energy of the path's start less that of the reactants apart. It's negative where the gas binds, before it reacts. Only places near the reacting sites were searched.", "eV": {"r²SCAN+rVV10": -0.62, "HSE06-D3(BJ)": -0.63, "rev-vdW-DF2": -0.51, "RPBE": 0.05, "ωB97M-V": -0.59}, "agreement": "The slab's 4 methods with dispersion agree on the sign, and span 0.12 eV, or 19% of r²SCAN+rVV10's value. RPBE, without dispersion, has the opposite sign to r²SCAN+rVV10.", "zero_point_term_to_add_eV": {"r²SCAN+rVV10": 0.05}}], "notes": ["No rate is given, since the barrier or the vibrations that were calculated don't support one."], "states": {"about": "All of these are r²SCAN+rVV10's, unless a key names another method. An atom's number is its place in the cell, and a bonded neighbour is any atom within about 1.3 times the sum of the covalent radii, which at a saddle can be a mere contact. Energies count from the surface before the step, with any arriving gas far away. An imaginary wavenumber is from DFT's curvature along a direction that the optimiser's model gave, so its size is a lower limit. Stiff vibrations are the harmonic ones above 1300 cm⁻¹, of the atoms around the reacting bonds alone. A slab's gap and edges are those of the whole thin slab at its k-points, surface states and underside included, so they aren't the material's own. Where a molecule has no bound empty level, its LUMO is a state of its box. The dipole is the whole cell's, and is positive where its positive end is on top.", "in_order": [{"state": "the surface before the step", "is": "a minimum", "lengths_Å": {"Hf79–O78": 2.12}, "bonded_neighbours_Å": {"O78": "Hf62 2.00, Hf84 2.11, Hf79 2.12", "Hf79": "O51 1.98, O75 2.04, O78 2.12, O53 2.15, O65 2.22, Cl94 2.45"}, "bader_charges_e": {"O78": -1.34, "Hf79": 2.65}, "gap_eV": {"r²SCAN+rVV10": 4.3, "HSE06-D3(BJ)": 5.38}, "band_edges_from_the_vacuum_eV": {"r²SCAN+rVV10": {"highest_filled": -7.19, "lowest_empty": -2.89}, "HSE06-D3(BJ)": {"highest_filled": -7.9, "lowest_empty": -2.51}}, "dipole_e_Å": -0.43}, {"state": "the arriving gas", "is": "a molecule of HCl", "lengths_Å": {"Cl96–H97": 1.28}, "stiff_vibrations_per_cm": [2974], "bonded_neighbours_Å": {"Cl96": "H97 1.28", "H97": "Cl96 1.28"}, "bader_charges_e": {"Cl96": -0.29, "H97": 0.29}, "homo_lumo_gap_eV": {"r²SCAN+rVV10": 7.77, "HSE06-D3(BJ)": 8.29}}, {"state": "the path's start", "is": "a minimum", "energy_eV": -0.62, "lengths_Å": {"Hf79–Cl96": 3.89, "Cl96–H97": 1.33, "O78–H97": 2.73, "Hf79–O78": 2.1}, "stiff_vibrations_per_cm": [2343], "bonded_neighbours_Å": {"O78": "Hf62 2.01, Hf79 2.10, Hf84 2.11", "Hf79": "O51 1.97, O75 2.03, O78 2.10, O53 2.15, O65 2.18, Cl94 2.51", "Cl96": "H97 1.33, Hf62 3.02", "H97": "Cl96 1.33"}, "bader_charges_e": {"O78": -1.35, "Hf79": 2.65, "Cl96": -0.41, "H97": 0.37, "sum over the atoms from the gas": -0.03}, "gap_eV": {"r²SCAN+rVV10": 4.32, "HSE06-D3(BJ)": 5.41}, "dipole_e_Å": -0.34, "other_bonds_since_the_reactants": "Hf62–Cl96 formed"}, {"state": "the saddle", "is": "a saddle", "energy_eV": -0.33, "lengths_Å": {"Hf79–Cl96": 3.81, "Cl96–H97": 1.45, "O78–H97": 1.38, "Hf79–O78": 2.19}, "angles_deg": {"H97–Cl96–Hf79": 39, "O78–Hf79–Cl96": 45}, "imaginary_wavenumber_per_cm": 441, "stiff_vibrations_per_cm": [1351], "bonded_neighbours_Å": {"O78": "Hf62 2.08, Hf84 2.17, Hf79 2.19", "Hf79": "O51 1.97, O75 2.02, O53 2.17, O78 2.19, O65 2.20, Cl94 2.45", "Cl96": "H97 1.45, Hf62 2.87", "H97": "Cl96 1.45"}, "bader_charges_e": {"O78": -1.34, "Hf79": 2.64, "Cl96": -0.55, "H97": 0.48, "sum over the atoms from the gas": -0.07}, "gap_eV": {"r²SCAN+rVV10": 4.33, "HSE06-D3(BJ)": 5.42}, "dipole_e_Å": -0.53, "other_bonds_since_the_reactants": "Hf62–Cl96 formed"}, {"state": "intermediate 1", "is": "a minimum", "energy_eV": -0.65, "lengths_Å": {"Hf79–Cl96": 3.7, "Cl96–H97": 2.33, "O78–H97": 0.98, "Hf79–O78": 2.29}, "stiff_vibrations_per_cm": [3525], "bonded_neighbours_Å": {"O78": "H97 0.98, Hf62 2.15, Hf84 2.22, Hf79 2.29", "Hf79": "O51 1.96, O75 1.99, O53 2.15, O65 2.18, O78 2.29, Cl94 2.46", "Cl96": "Hf62 2.57", "H97": "O78 0.98"}, "bader_charges_e": {"O78": -1.36, "Hf79": 2.63, "Cl96": -0.73, "H97": 0.64, "sum over the atoms from the gas": -0.09}, "gap_eV": {"r²SCAN+rVV10": 4.02, "HSE06-D3(BJ)": 5.01}, "dipole_e_Å": -0.54, "other_bonds_since_the_reactants": "Hf62–Cl96 formed"}, {"state": "the path's end", "is": "no minimum, but the point to which the atoms were dragged", "energy_eV": -0.48, "lengths_Å": {"Hf79–Cl96": 3.06, "Cl96–H97": 2.46, "O78–H97": 0.97, "Hf79–O78": 2.3}, "other_bonds_since_the_reactants": "Hf62–Cl96 formed"}]}, "structures": {"about": "Positions in Å of the reacting groups and the atoms that hold them, with the vacuum along +z. The minima and saddles are r²SCAN+rVV10's. The slab is periodic in its plane, so two bonded atoms may be printed a cell apart.", "the path's start": "O51 3.76 3.04 14.77; O53 -0.09 3.09 14.20; Hf62 -0.68 5.10 14.62; O65 2.03 4.09 13.19; O75 1.53 1.16 15.02; O78 1.02 5.03 15.70; Hf79 1.83 3.17 15.16; Hf84 2.03 6.84 15.28; Cl94 1.78 2.86 17.66; Cl96 -1.43 3.74 17.21; H97 -0.18 3.48 17.59", "the saddle": "O51 3.77 2.99 14.76; O53 -0.08 3.10 14.23; Hf62 -0.72 5.08 14.60; O65 2.02 4.10 13.22; O75 1.55 1.17 15.01; O78 0.95 5.04 15.84; Hf79 1.86 3.16 15.20; Hf84 2.02 6.84 15.27; Cl94 1.98 2.82 17.62; Cl96 -1.20 4.12 17.26; H97 0.08 4.65 16.83"}, "run_times": ["search for the lowest product with the learned potential PET-MAD and D3(BJ), 2 runs (95 to 97 atoms): 228 to 373 s each on 16 vCPUs (AMD EPYC, Intel Xeon).", "r²SCAN+rVV10 relaxation, with the learned potential PET-MAD choosing the steps, 10 runs (93 to 97 atoms): 44 to 218 s each on 16 vCPUs (AMD EPYC, AMD EPYC 9755, Intel Xeon, Intel Xeon 6975P-C).", "r²SCAN+rVV10 single point, with a search for lower electronic states, 14 runs (93 to 97 atoms): 77 to 835 s each on 16 vCPUs (AMD EPYC, AMD EPYC 9755, Intel Xeon).", "r²SCAN+rVV10 relaxation of a molecule in the DFT code, with the learned potential PET-MAD choosing the steps (2 atoms): 11 s on 8 vCPUs (AMD EPYC).", "r²SCAN+rVV10 single point of a molecule in the DFT code, with a search for lower electronic states (2 atoms): 15 s on 8 vCPUs (AMD EPYC).", "relaxations with the learned potential PET-MAD and D3(BJ) (95 atoms): 341 s on 8 vCPUs (AMD EPYC).", "search for the step's paths with the learned potential PET-MAD and D3(BJ) (97 atoms): 6,178 s on 16 vCPUs (AMD EPYC).", "starts for a second search with the learned potential PET-MAD and D3(BJ) (97 atoms): 280 s on 8 vCPUs (AMD EPYC).", "searches for saddles and their ends with a learned potential, and not DFT (97 atoms): 71 s on one shared H100.", "r²SCAN+rVV10 search for saddles and their ends in the DFT code, with the learned potential PET-MAD choosing the steps (97 atoms): 1,394 s on 16 vCPUs (Intel Xeon).", "rev-vdW-DF2 single point of a molecule in the DFT code, with a search for lower electronic states (2 atoms): 12 s on 8 vCPUs (AMD EPYC).", "RPBE single point of a molecule in the DFT code, with a search for lower electronic states (2 atoms): 6 s on 8 vCPUs (AMD EPYC).", "HSE06-D3(BJ) single point of a molecule in the DFT code, with a search for lower electronic states (2 atoms): 14 s on 8 vCPUs (AMD EPYC).", "ωB97M-V single point of a molecule in the DFT code, with a search for lower electronic states (2 atoms): 33 s on 8 vCPUs (AMD EPYC).", "rev-vdW-DF2 single point, with a search for lower electronic states (95 atoms): 126 s on 16 vCPUs (AMD EPYC 9755).", "RPBE single point, with a search for lower electronic states (95 atoms): 74 s on 16 vCPUs (AMD EPYC 9755).", "HSE06-D3(BJ) single point, with a search for lower electronic states (95 atoms): 501 s on 16 vCPUs (AMD EPYC).", "ωB97M-V single point, with a search for lower electronic states (95 atoms): 2,282 s on 16 vCPUs (Intel Xeon).", "rev-vdW-DF2 single points on 3 structures in the DFT code, with a search for lower electronic states (97 atoms): 145 s on 16 vCPUs (AMD EPYC).", "RPBE single points on 3 structures in the DFT code, with a search for lower electronic states (97 atoms): 323 s on 16 vCPUs (Intel Xeon).", "HSE06-D3(BJ) single points on 3 structures in the DFT code, with a search for lower electronic states (97 atoms): 2,410 s on 16 vCPUs (AMD EPYC 9755).", "ωB97M-V single points on 3 structures in the DFT code, with a search for lower electronic states (97 atoms): 6,175 s on 16 vCPUs (AMD EPYC).", "r²SCAN+rVV10 force constants by finite differences in the DFT code (2 atoms): 27 s on 8 vCPUs (AMD EPYC).", "r²SCAN+rVV10 force constants by finite differences in the DFT code, 4 runs (95 to 97 atoms): 1,049 to 2,614 s each on 16 vCPUs (AMD EPYC, AMD EPYC 9755, Intel Xeon)."]}